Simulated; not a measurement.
{"formula": "TaNb5Ru6", "space_group": "Cmmm", "property": "Mössbauer parameters", "of": {"nucleus": "99Ru"}, "method": {"name": "r²SCAN", "program": "dft", "known_error": "In our tests its isomer shifts missed 11 measured ones by 0.06 mm/s on average, of a range of 1.9."}, "notes": ["The parameters are for atoms at rest. Velocities are for the γ ray of 89.4 keV. The coupling is eQVzz, for the excited level's tabulated quadrupole moment Q of +231 mb (Stone, IAEA, INDC(NDS)-0833, 2021). A site's number counts its element's sites in the structure's order.", "The isomer shift is against Ru metal, from the density at the nucleus by a straight line that is fitted to the measured shifts of 11 sites. Four of those are complex ions, which we calculated in salts of our own choice. We haven't compared this nucleus's calculated couplings with measured ones.", "Spin–orbit coupling is left out, which can move the gradients at and beside Ta. In our tests it moved some heavy elements' by next to nothing, and Bi's in Bi₂Se₃ by over half."], "caution": "The crystal's structure or ground state is in some doubt; see the notes after the results.", "values": {"sites": {"Ru1": {"isomer_shift_mm_per_s": 0.03, "quadrupole_coupling_mm_per_s": -0.04, "Vzz_1e21_V_per_m2": -0.5, "asymmetry": 0.8, "Vzz_axis": "along a"}, "Ru2": {"isomer_shift_mm_per_s": 0.04, "quadrupole_coupling_mm_per_s": 0.08, "Vzz_1e21_V_per_m2": 1.02, "asymmetry": 0.32, "Vzz_axis": "at 54° to its shortest bond (to Nb)"}}, "mean_isomer_shift_mm_per_s": 0.03}, "structure": {"cell": {"a": 4.313, "b": 12.941, "c": 6.816}, "sites": [["Ta", "2a", 0, 0, 0], ["Nb", "2d", 0, 0, 0.5], ["Nb", "4i", 0, 0.3332, 0], ["Nb", "4j", 0, 0.3335, 0.5], ["Ru", "4l", 0, 0.5, 0.2305], ["Ru", "8n", 0, 0.1663, 0.232]], "relaxed_in": "r²SCAN", "starting_structure": "a calculated one from the Alexandria database"}, "ground_state": {"method": "r²SCAN", "program": "dft", "energy_above_hull_meV_per_atom": 68, "magnetic_order": "none"}, "notes_on_the_results": {"notes": ["At Ru1, a coarser mesh of k-points changes the quadrupole coupling by 0.01 mm/s.", "At Ru2, a coarser mesh of k-points changes the quadrupole coupling by 0.01 mm/s.", "By Löwdin's projections, Ru1's d orbitals hold 7.31 electrons, and dxy + dx²−y² − (dxz + dyz)/2 − dz² is +0.02, with z along the axis of Vzz; Ru2's d orbitals hold 7.31 electrons, and dxy + dx²−y² − (dxz + dyz)/2 − dz² is −0.05, with z along the axis of Vzz. These counts move charge from anions to cations, so they compare only between sites with like neighbours, and to about 0.03 electron. A positive imbalance makes Vzz more positive, but uneven p orbitals, which aren't counted, often outweigh it.", "The remaining notes are on the crystal's structure and ground state.", "Started from a learned potential's guess instead, DFT relaxes the crystal into another form, with space group Cmmm and 15.83 Å³ per atom, which is 4 meV per atom lower.", "The crystal lies 68 meV per atom above another structure of this formula, one built by analogy with a form of Nb₅Ru₆Ge, in space group Immm."]}, "run_times": {"this_property": ["r²SCAN single point with electric field gradients, 2 runs (12 atoms): 13 s (480 k-points) and 38 s (1,050 k-points) on 16 vCPUs (Intel Xeon).", "r²SCAN single point (12 atoms, 480 k-points): 33 s on 16 vCPUs (Intel Xeon).", "Together these used 22 vCPU-minutes."]}}